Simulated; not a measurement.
{"formula": "RbGaH3", "space_group": "Imm2", "property": "refractive index and optical absorption", "method": {"name": "r²SCAN by independent particles, moved to HSE06's gap, without excitons, local fields, phonons or spin–orbit coupling", "program": "dft", "known_error": "In our tests on 54 crystals with direct gaps over 1.2 eV, it missed the refractive index measured below the gap by 3% on average, while Abbe numbers were about a quarter too high, and absorption near the edge was often only half the measured."}, "notes": ["Coordinates of k are in the reciprocal axes of the conventional cell.", "The remaining notes are on the crystal's structure and ground state.", "The gap in r²SCAN is typically 20 to 30% too narrow, by our tests."], "structure": {"cell": {"a": 7.318, "b": 10.829, "c": 4.985}, "sites": [["Rb", "4d", 0, 0.1847, 0], ["Ga", "4c", 0.3316, 0, 0.4113], ["H", "4c", 0.2566, 0, 0.1079], ["H", "8e", 0.2309, 0.1192, 0.5391]], "relaxed_in": "r²SCAN", "starting_structure": "a calculated one from the Alexandria database"}, "values": {"refractive_index_at_long_wavelengths": 1.71, "electronic_permittivity": 2.94, "refractive_index_at_589_nm": 1.77, "refractive_index_at_589_nm_by_polarisation": {"along a": 1.85, "along b": 1.75, "along c": 1.7}, "birefringence_at_long_wavelengths": 0.121, "birefringence_at_589_nm": 0.151, "abbe_number": 19, "onset_of_direct_absorption_at_1_per_μm_eV": 4.36, "onset_above_band_gap_eV": 0.32, "onset_of_direct_absorption_at_10_per_μm_eV": 4.42, "direct_absorption_at_589_nm_per_μm": 0, "efficiency_of_an_ideal_solar_cell_0.5_μm_thick_by_direct_absorption_percent": 0.0}, "ground_state": {"method": "r²SCAN", "program": "dft", "energy_above_hull_meV_per_atom": 33, "magnetic_order": "none"}, "notes_on_the_results": {"notes": ["Every transition is moved up by 0.51 eV, which makes the least direct gap 4.36 eV, as in HSE06. The band gap in HSE06 is 4.04 eV, and without phonons nothing is absorbed between the two.", "The transition across r²SCAN's least direct gap, at the zone-boundary point k = (0, 0.5, 0.5), is weak: its Kane energy 2|p|²/m is 0.14 eV, as a mean over polarisations (0.00 along a, 0.23 along b and 0.20 along c). The first transition at that point whose mean Kane energy is 1 eV or more lies 1.23 eV higher. But absorption is strong just above that gap, so the transition across the least direct gap doesn't describe the edge.", "The polarisations' onsets lie close together: their spread, from where one reaches 1 per μm to where all do, is 0.03 eV.", "Up to 11 eV, the mean ε₂, smoothed by 0.1 eV, has peaks of 2.1 at 4.6 eV, 3.0 at 5.6 eV, 4.5 at 7.0 eV and 3.7 at 7.8 eV.", "The onsets share the error of HSE06's gap. In our tests on crystals other than halides to which it gave 4 to 6 eV, HSE06 missed 14 measured band gaps by 0.4 eV on average, nearly always too narrow, and 28 edges of absorption by as much, either way."]}, "run_times": {"this_property": ["HSE06 single point with band energies (10 atoms, 36 k-points, bands at 4 k-points): 19 s on 16 vCPUs (Intel Xeon).", "r²SCAN single point with independent-particle optics (10 atoms, 96 k-points, 48-point k-mesh for the optics, 64 bands, k·p interpolation between the k-points): 30 s on 4 vCPUs (Intel Xeon).", "r²SCAN single point with independent-particle optics (10 atoms, 96 k-points, 1 k-point for the optics, 21 empty bands): 10 s on 4 vCPUs (Intel Xeon).", "Together these used 7.7 vCPU-minutes."]}}